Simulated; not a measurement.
{"formula": "SOCl2", "space_group": "P2_1/c", "property": "band gap", "method": {"name": "HSE06, without phonons or spin–orbit coupling, but for the values that name the coupling", "program": "dft", "known_error": "In our tests on crystals of molecules or rare-gas atoms, HSE06's gap was 2 to 4.6 eV narrower than our G₀W₀'s and 3.8 narrower than one measured band gap, though 0.3 above one edge of absorption."}, "notes": ["HSE06's band edges were sought on its k-mesh, at points where the ground state's bands lie at or near their edges, and where its own levels pointed to a narrower gap. So a place that symmetry doesn't fix is usually taken from those bands, and is only rough.", "Coordinates of k are in the reciprocal axes of the conventional cell."], "values": {"band_gap_eV": 4.85, "gap_type": "direct", "valence_top_at": "near k = (0.07, 0.26, −0.12)", "conduction_bottom_at": "near k = (0.07, 0.26, −0.12)", "least_direct_gap_eV": 4.85, "band_gap_with_spin_orbit_eV": 4.84}, "structure": {"cell": {"a": 8.696, "b": 5.747, "c": 7.446, "beta": 100.2}, "sites": [["S", "4e", 0.1621, 0.0576, 0.2582], ["Cl", "4e", 0.2532, 0.7345, 0.9108], ["Cl", "4e", 0.3761, 0.2075, 0.2329], ["O", "4e", 0.0908, 0.2044, 0.3782]], "relaxed_in": "r²SCAN+rVV10", "starting_structure": "a calculated one from the Materials Project"}, "ground_state": {"method": "r²SCAN+rVV10", "program": "dft", "energy_above_hull_meV_per_atom": 0, "band_gap_eV": 3.87, "magnetic_order": "none"}, "notes_on_the_results": {"notes": ["The conduction bands are as low at a point near k = (0, 0.22, 0), to within 0.01 eV.", "The gap with spin–orbit coupling is HSE06's, less the 0.01 eV that the coupling takes from the gap in r²SCAN on this structure."]}, "run_times": {"this_property": ["HSE06 single point with band energies (16 atoms, 18 k-points, bands at 10 k-points): 17 s on 16 vCPUs (AMD EPYC).", "r²SCAN single point (16 atoms, 24 k-points): 8 s on 4 vCPUs (AMD EPYC).", "r²SCAN single point (16 atoms, 120 k-points): 7 s on 16 vCPUs (AMD EPYC).", "r²SCAN single point with band energies, 2 runs (16 atoms, 24 k-points): 8 s (bands at 85 k-points) and 26 s (bands at 78 k-points) on 16 vCPUs.", "r²SCAN single point with band energies (16 atoms, 24 k-points, bands at 15 k-points): 10 s on 4 vCPUs (AMD EPYC).", "r²SCAN+SOC single point with band energies (16 atoms, 24 k-points, with a search for the band edges over many further k-points): 12 s on 16 vCPUs (AMD EPYC).", "Together these used 20 vCPU-minutes.", "Of these, the runs added for a study of the band edges with spin–orbit coupling (methods run: r²SCAN, r²SCAN+SOC) used 15 vCPU-minutes.", "A calculation may also rest on runs that weren't added for it."]}}